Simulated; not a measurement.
{"material": "SrTiO₃/SrZr₀.₂₅Ge₀.₇₅O₃ on Sr₀.₅Pb₀.₅TiO₃(001)", "family": "junctions of perovskite oxides", "design": {"substrate": "Sr0.5Pb0.5TiO3", "face": "001", "first": "SrTiO3", "second": "SrZr0.25Ge0.75O3"}, "junction": "SrTiO₃/SrZr₀.₂₅Ge₀.₇₅O₃ on Sr₀.₅Pb₀.₅TiO₃(001)", "structure": "perovskite", "substrate": "Sr₀.₅Pb₀.₅TiO₃", "face": "(001)", "method": {"program": "dft", "version": "0.2.0 for most permittivities and relaxations of superlattices", "settings": "PAW at 520 eV. Each layer is relaxed in r²SCAN as a strained bulk crystal. Its band edges are those of a dielectric-dependent hybrid, which is PBE0 with its share of exact exchange set once to the inverse of the layer's electronic permittivity in r²SCAN. r²SCAN adds the shifts from a finer k-mesh and from spin–orbit coupling. The potentials at the atoms of an r²SCAN superlattice line up the two layers, whose middles are held while the interfaces relax, and the barriers are the mean of its two interfaces'."}, "check_against_measurements": {"summary": "The barrier for holes was compared with five measured junctions (Schafranek et al., 2011; Treske et al., 2015; Baniecki et al., 2017; Kim et al., 2019; Hoffmann et al., 2026), which are too few for a verdict. Two of the five are photoemission values that their authors think 0.3 and 0.4 eV too small, and two more junctions were left out since laboratories disagree. Its mean error was 0.58 eV in a value, more than the measured values' mean size of 0.34 eV, and 0.43 eV in a change between two junctions, which beats predicting no change (0.73 eV) only through one of the five. Two barriers calculated as 1.1 eV were measured as 0.16 and 0.30 eV, and one calculated as −0.54 eV as 0.15 eV. HSE06, which hadn't been chosen beforehand, did better on the same five, with 0.37 eV in a value and 0.16 eV in a change. The barrier for electrons did worse than predicting no change, with a mean error of 1.2 eV on six junctions, whose values were derived from valence offsets and gaps, or from tunnelling fits that their authors call underestimates (Kim et al., 2017 and 2019; Cho et al., 2021). Alloys and the gaps are unchecked.", "properties": {"barrier for holes": {"bar": "missed, with too few cases, an error in a change of 0.43 eV, against a bar of 0.35 and 0.73 for predicting no change, and an error in a value of 0.58 eV, against a bar of 0.17", "least_change_taken_as_resolved": "0.75 eV"}}, "failed": {"barrier for electrons": "an error in a change of 0.83 eV, against a bar of 0.13 and 0.27 for predicting no change"}}, "warnings": "An alloy is one small ordered cell, the interfaces are undoped, and the atoms don't vibrate. Whether a layer could be grown, or would relax its strain, separate or take another structure, is untested. Each bulk layer keeps a centre of inversion, so a ferroelectric is calculated unpolarised. The superlattice's free planes can polarise. In five junctions with a titanate, barring their moves in the plane changed the r²SCAN line-up by up to 0.05 eV. Relaxed in the DFT code's r²SCAN, eleven alloys' lattice constants lay from 0.1% below to 0.8% above the interpolated ones, so an alloy's strains can be out by that much. Two B cations in equal amounts are in rock-salt order, whose gap may be far from a random alloy's. The layers share an AO plane at one interface and a BO₂ plane at the other, and the barriers are the mean of the two. Those planes leave no charge even where the cations' valences differ, so any electron gas is left out.", "definitions": "The barrier for electrons is the second layer's conduction edge less the first's, and that for holes is the first's valence edge less the second's. Of the four methods, the last is the result, and the only one that the check against measurements speaks of. The substrate only sets the lattice in the plane. Strain is positive under tension, against a lattice that in an alloy is interpolated linearly between calculated ones.", "barriers_from_the_first_layer_into_the_second_eV": {"r²SCAN": {"electrons": 0.87, "holes": -0.232}, "HSE06": {"electrons": 0.735, "holes": -0.109}, "dielectric-dependent hybrid": {"electrons": 0.939, "holes": 0.258}, "that hybrid with spin–orbit coupling": {"electrons": 0.947, "holes": 0.255}}, "calculated_alignment": "straddling (type I)", "layers": [{"material": "SrTiO₃", "is_an_ordered_model_of_an_alloy": false, "strains_along_the_cell_vectors_in_the_plane_percent": [0.36, 0.36], "principal_strains_in_the_plane_percent": [0.36, 0.36], "strain_along_the_growth_percent": -0.29, "mean_bonds_A": {"Ti–O": 1.959}, "mean_B_O_B_angles_degrees": {"in the plane": 174.8, "across the plane": 172.5}, "electronic_permittivity_r2scan": 5.65, "share_of_exact_exchange": 0.177, "orbitals_of_the_edges_r2scan": {"valence": {"O 2p": 0.995, "Ti 3d": 0.005}, "conduction": {"O 2p": 0.006, "Ti 3d": 0.994}}, "gap_eV": {"r²SCAN": 2.298, "HSE06": 3.375, "dielectric-dependent hybrid": 3.449, "that hybrid with spin–orbit coupling": 3.439}, "structure_before_relaxing_A": {"symbols": ["O", "O", "O", "O", "O", "O", "O", "O", "O", "O", "O", "O", "Ti", "Ti", "Ti", "Ti", "Sr", "Sr", "Sr", "Sr"], "cell": [[5.544, 0.0, 0.0], [0.0, 5.544, 0.0], [0.0, 0.0, 7.795079]], "positions": [[1.2474, 1.5246, -0.19488], [4.0194, 1.2474, 0.19488], [1.5246, 4.2966, -0.19488], [4.2966, 4.0194, 0.19488], [0.277196, 0.0, 1.94877], [2.494804, 2.772, 1.94877], [1.2474, 1.5246, 4.092419], [4.0194, 1.2474, 3.702659], [1.5246, 4.2966, 4.092419], [4.2966, 4.0194, 3.702659], [-0.277196, 0.0, 5.846309], [3.049196, 2.772, 5.846309], [0.0, 0.0, 0.0], [2.772, 2.772, 0.0], [0.0, 0.0, 3.897539], [2.772, 2.772, 3.897539], [2.772, 0.0, 1.94877], [0.0, 2.772, 1.94877], [2.772, 0.0, 5.846309], [0.0, 2.772, 5.846309]]}, "structure_after_relaxing_A": {"symbols": ["O", "O", "O", "O", "O", "O", "O", "O", "O", "O", "O", "O", "Ti", "Ti", "Ti", "Ti", "Sr", "Sr", "Sr", "Sr"], "cell": [[5.544, 0.0, 0.0], [0.0, 5.544, 0.0], [0.0, 0.0, 7.789186]], "positions": [[1.385061, 1.386971, 7.699463], [4.157061, 1.385029, 0.089723], [1.386939, 4.158971, 7.699463], [4.158939, 4.157029, 0.089723], [0.127407, 0.000325, 1.947297], [2.644593, 2.772325, 1.947297], [1.385061, 1.386971, 3.984317], [4.157061, 1.385029, 3.80487], [1.386939, 4.158971, 3.984317], [4.158939, 4.157029, 3.80487], [5.416593, -0.000325, 5.84189], [2.899407, 2.771675, 5.84189], [-0.0, 0.0, -0.0], [2.772, 2.772, -0.0], [0.0, 0.0, 3.894593], [2.772, 2.772, 3.894593], [2.773665, -0.000257, 1.947297], [-0.001665, 2.771743, 1.947297], [2.770335, 0.000257, 5.84189], [0.001665, 2.772257, 5.84189]]}}, {"material": "SrZr₀.₂₅Ge₀.₇₅O₃", "is_an_ordered_model_of_an_alloy": true, "strains_along_the_cell_vectors_in_the_plane_percent": [1.04, 1.04], "principal_strains_in_the_plane_percent": [1.04, 1.04], "strain_along_the_growth_percent": -0.1, "mean_bonds_A": {"Zr–O": 2.061, "Ge–O": 1.919}, "mean_B_O_B_angles_degrees": {"in the plane": 174.4, "across the plane": 179.7}, "electronic_permittivity_r2scan": 4.16, "share_of_exact_exchange": 0.241, "orbitals_of_the_edges_r2scan": {"valence": {"O 2p": 0.999}, "conduction": {"O 2s": 0.186, "O 2p": 0.23, "Zr 5s": 0.033, "Zr 4d": 0.01, "Ge 4s": 0.518, "Sr 5s": 0.015}}, "gap_eV": {"r²SCAN": 2.936, "HSE06": 4.001, "dielectric-dependent hybrid": 4.646, "that hybrid with spin–orbit coupling": 4.642}, "structure_before_relaxing_A": {"symbols": ["O", "O", "O", "O", "O", "O", "O", "O", "O", "O", "O", "O", "Zr", "Ge", "Ge", "Ge", "Sr", "Sr", "Sr", "Sr"], "cell": [[5.544, 0.0, 0.0], [0.0, 5.544, 0.0], [0.0, 0.0, 7.711037]], "positions": [[1.2474, 1.5246, -0.192796], [4.0194, 1.2474, 0.192796], [1.5246, 4.2966, -0.192796], [4.2966, 4.0194, 0.192796], [0.277172, 0.0, 1.927759], [2.494828, 2.772, 1.927759], [1.2474, 1.5246, 4.048314], [4.0194, 1.2474, 3.662723], [1.5246, 4.2966, 4.048314], [4.2966, 4.0194, 3.662723], [-0.277172, 0.0, 5.783278], [3.049172, 2.772, 5.783278], [0.0, 0.0, 0.0], [2.772, 2.772, 0.0], [0.0, 0.0, 3.855519], [2.772, 2.772, 3.855519], [2.772, 0.0, 1.927759], [0.0, 2.772, 1.927759], [2.772, 0.0, 5.783278], [0.0, 2.772, 5.783278]]}, "structure_after_relaxing_A": {"symbols": ["O", "O", "O", "O", "O", "O", "O", "O", "O", "O", "O", "O", "Zr", "Ge", "Ge", "Ge", "Sr", "Sr", "Sr", "Sr"], "cell": [[5.544, 0.0, 0.0], [0.0, 5.544, 0.0], [0.000217, -0.000452, 7.751625]], "positions": [[1.345747, 1.566409, 7.747883], [3.977145, 1.34553, 0.0024], [1.567072, 4.198018, 7.749225], [4.198471, 3.977139, 0.003742], [0.004284, 0.000814, 2.053604], [2.766678, 2.770855, 1.993882], [1.410993, 1.36337, 3.880032], [4.18057, 1.410681, 3.87303], [1.363647, 4.132867, 3.878595], [4.133224, 4.180178, 3.871593], [5.539933, -0.001266, 5.698021], [2.777539, 2.772692, 5.757743], [-0.0, 0.0, -0.0], [2.772, 2.772, -0.0], [0.000109, -0.000226, 3.875812], [2.772109, 2.771774, 3.875812], [2.772106, -0.000307, 2.028903], [0.000831, 2.771992, 2.029126], [2.772111, -0.000146, 5.722722], [-0.000614, 2.771555, 5.722499]]}}], "superlattice": {"thicknesses_A": {"SrTiO₃": 21.4, "SrZr₀.₂₅Ge₀.₇₅O₃": 25.2}, "atoms_held": [1, 3, 6, 8, 11, 14, 17, 20, 23, 26, 29, 31, 34, 36, 39, 42, 45, 48, 51, 53, 56, 59, 63, 66, 70, 73, 76, 79, 82, 85, 89, 92, 95, 98, 102, 105, 108, 111, 115, 118], "structure_before_relaxing_A": {"symbols": ["O", "O", "O", "O", "O", "O", "O", "O", "O", "O", "O", "O", "O", "O", "O", "O", "O", "O", "O", "O", "O", "O", "O", "O", "O", "O", "O", "O", "O", "O", "O", "O", "O", "Ti", "Ti", "Ti", "Ti", "Ti", "Ti", "Ti", "Ti", "Ti", "Ti", "Ti", "Sr", "Sr", "Sr", "Sr", "Sr", "Sr", "Sr", "Sr", "Sr", "Sr", "Sr", "O", "O", "O", "O", "O", "O", "O", "O", "O", "O", "O", "O", "O", "O", "O", "O", "O", "O", "O", "O", "O", "O", "O", "O", "O", "O", "O", "O", "O", "O", "O", "O", "O", "O", "O", "O", "O", "O", "O", "Zr", "Zr", "Zr", "Ge", "Ge", "Ge", "Ge", "Ge", "Ge", "Ge", "Ge", "Ge", "Ge", "Sr", "Sr", "Sr", "Sr", "Sr", "Sr", "Sr", "Sr", "Sr", "Sr", "Sr", "Sr", "Sr"], "cell": [[5.544, 0.0, 0.0], [0.0, 5.544, 0.0], [0.000705, -0.001469, 46.613043]], "positions": [[1.385766, 1.385502, 46.523319], [1.385061, 1.386971, 7.699463], [1.385061, 1.386971, 15.488649], [4.157061, 1.385029, 7.878909], [4.157061, 1.385029, 15.668095], [1.387644, 4.157502, 46.523319], [1.386939, 4.158971, 7.699463], [1.386939, 4.158971, 15.488649], [4.158939, 4.157029, 7.878909], [4.158939, 4.157029, 15.668095], [0.127407, 0.000325, 1.947297], [0.127407, 0.000325, 9.736483], [0.127407, 0.000325, 17.525669], [2.644593, 2.772325, 1.947297], [2.644593, 2.772325, 9.736483], [2.644593, 2.772325, 17.525669], [1.385061, 1.386971, 3.984317], [1.385061, 1.386971, 11.773503], [1.385061, 1.386971, 19.562689], [4.157061, 1.385029, 3.80487], [4.157061, 1.385029, 11.594056], [4.157061, 1.385029, 19.383242], [1.386939, 4.158971, 3.984317], [1.386939, 4.158971, 11.773503], [1.386939, 4.158971, 19.562689], [4.158939, 4.157029, 3.80487], [4.158939, 4.157029, 11.594056], [4.158939, 4.157029, 19.383242], [5.416593, 5.543675, 5.84189], [5.416593, -0.000325, 13.631076], [2.899407, 2.771675, 5.84189], [2.899407, 2.771675, 13.631076], [2.899407, 2.771675, 21.420262], [-0.0, -0.0, -0.0], [5.544, -0.0, 7.789186], [5.544, -0.0, 15.578372], [2.772, 2.772, 7.789186], [2.772, 2.772, 15.578372], [5.544, -0.0, 3.894593], [5.544, -0.0, 11.683779], [5.544, -0.0, 19.472965], [2.772, 2.772, 3.894593], [2.772, 2.772, 11.683779], [2.772, 2.772, 19.472965], [2.773665, 5.543743, 1.947297], [2.773665, -0.000257, 9.736483], [2.773665, -0.000257, 17.525669], [5.542335, 2.771743, 1.947297], [5.542335, 2.771743, 9.736483], [5.542335, 2.771743, 17.525669], [2.770335, 0.000257, 5.84189], [2.770335, 0.000257, 13.631076], [0.001665, 2.772257, 5.84189], [0.001665, 2.772257, 13.631076], [0.001665, 2.772257, 21.420262], [1.345584, 1.566748, 23.354426], [1.345801, 1.566296, 31.106051], [1.346018, 1.565844, 38.857676], [3.977199, 1.345417, 23.360568], [3.977416, 1.344965, 31.112193], [3.977633, 1.344513, 38.863818], [3.977145, 1.34553, 0.0024], [1.566909, 4.198357, 23.355768], [1.567126, 4.197905, 31.107393], [1.567343, 4.197453, 38.859018], [4.198525, 3.977026, 23.36191], [4.198742, 3.976574, 31.113535], [4.198959, 3.976122, 38.86516], [4.198471, 3.977139, 0.003742], [0.004338, 0.000701, 25.411772], [0.004555, 0.000249, 33.163397], [0.004772, -0.000203, 40.915022], [2.766732, 2.770742, 25.35205], [2.766949, 2.77029, 33.103675], [2.767166, 2.769838, 40.8553], [1.411047, 1.363257, 27.2382], [1.411264, 1.362805, 34.989825], [1.411481, 1.362353, 42.74145], [4.180624, 1.410568, 27.231198], [4.180841, 1.410116, 34.982823], [4.181058, 1.409664, 42.734448], [1.363701, 4.132754, 27.236763], [1.363918, 4.132302, 34.988388], [1.364135, 4.13185, 42.740013], [4.133278, 4.180065, 27.229761], [4.133495, 4.179613, 34.981386], [4.133712, 4.179161, 42.733011], [5.53977, 5.543073, 21.304564], [5.539987, 5.542621, 29.056189], [5.540204, 5.542169, 36.807814], [5.540421, 5.541717, 44.559439], [2.777593, 2.772579, 29.115911], [2.77781, 2.772127, 36.867536], [2.778027, 2.771675, 44.619161], [5.544054, -0.000113, 23.358168], [5.544271, -0.000565, 31.109793], [5.544488, -0.001017, 38.861418], [2.772054, 2.771887, 23.358168], [2.772271, 2.771435, 31.109793], [2.772488, 2.770983, 38.861418], [2.772, 2.772, 0.0], [5.544163, -0.000339, 27.23398], [5.54438, -0.000791, 34.985605], [5.544597, -0.001243, 42.73723], [2.772163, 2.771661, 27.23398], [2.77238, 2.771209, 34.985605], [2.772597, 2.770757, 42.73723], [2.77216, -0.00042, 25.387071], [2.772377, -0.000872, 33.138696], [2.772594, 5.542676, 40.890321], [0.000885, 2.771879, 25.387294], [0.001102, 2.771427, 33.138919], [0.001319, 2.770975, 40.890544], [2.771948, 0.000193, 21.329265], [2.772165, -0.000259, 29.08089], [2.772382, -0.000711, 36.832515], [2.772599, -0.001163, 44.58414], [5.54344, 2.771442, 29.080667], [5.543657, 2.77099, 36.832292], [5.543874, 2.770538, 44.583917]]}, "structure_after_relaxing_A": {"symbols": ["O", "O", "O", "O", "O", "O", "O", "O", "O", "O", "O", "O", "O", "O", "O", "O", "O", "O", "O", "O", "O", "O", "O", "O", "O", "O", "O", "O", "O", "O", "O", "O", "O", "Ti", "Ti", "Ti", "Ti", "Ti", "Ti", "Ti", "Ti", "Ti", "Ti", "Ti", "Sr", "Sr", "Sr", "Sr", "Sr", "Sr", "Sr", "Sr", "Sr", "Sr", "Sr", "O", "O", "O", "O", "O", "O", "O", "O", "O", "O", "O", "O", "O", "O", "O", "O", "O", "O", "O", "O", "O", "O", "O", "O", "O", "O", "O", "O", "O", "O", "O", "O", "O", "O", "O", "O", "O", "O", "O", "Zr", "Zr", "Zr", "Ge", "Ge", "Ge", "Ge", "Ge", "Ge", "Ge", "Ge", "Ge", "Ge", "Sr", "Sr", "Sr", "Sr", "Sr", "Sr", "Sr", "Sr", "Sr", "Sr", "Sr", "Sr", "Sr"], "cell": [[5.544, 0.0, 0.0], [0.0, 5.544, 0.0], [0.000705, -0.001469, 46.613043]], "positions": [[1.404856, 1.407745, 46.561198], [1.385061, 1.386971, 7.699463], [1.376613, 1.394479, 15.485724], [4.157061, 1.385029, 7.878909], [4.151052, 1.37787, 15.654355], [1.407764, 4.134814, 46.562094], [1.386939, 4.158971, 7.699463], [1.39336, 4.167773, 15.486003], [4.158939, 4.157029, 7.878909], [4.16667, 4.152167, 15.654621], [0.0634, -0.001009, 1.905719], [0.127407, 0.000325, 9.736483], [0.113636, 7e-05, 17.502692], [2.703386, 2.770444, 1.878164], [2.644593, 2.772325, 9.736483], [2.66305, 2.771361, 17.516391], [1.389956, 1.375734, 3.926557], [1.385061, 1.386971, 11.773503], [1.429941, 1.347488, 19.517161], [4.163809, 1.392809, 3.803854], [4.157061, 1.385029, 11.594056], [4.200921, 1.427708, 19.379822], [1.374477, 4.150149, 3.926146], [1.386939, 4.158971, 11.773503], [1.351841, 4.118942, 19.516394], [4.147213, 4.165252, 3.803642], [4.158939, 4.157029, 11.594056], [4.121234, 4.196237, 19.378528], [5.435645, 5.543643, 5.826052], [5.416593, -0.000325, 13.631076], [2.877636, 2.771776, 5.816232], [2.899407, 2.771675, 13.631076], [2.857965, 2.771178, 21.431674], [0.00758, -0.001206, -0.013854], [5.544, 0.0, 7.789186], [5.542937, 0.002652, 15.557679], [2.772, 2.772, 7.789186], [2.775115, 2.774518, 15.585043], [5.549913, 0.002836, 3.877056], [5.544, 0.0, 11.683779], [5.540918, 0.006781, 19.418459], [2.789058, 2.774997, 3.849008], [2.772, 2.772, 11.683779], [2.764426, 2.778367, 19.491237], [2.774555, 5.545337, 1.895307], [2.773665, -0.000257, 9.736483], [2.770436, 0.005103, 17.5067], [5.544796, 2.773082, 1.895378], [5.542335, 2.771743, 9.736483], [5.545476, 2.777699, 17.505804], [2.769612, -0.000185, 5.817069], [2.770335, 0.000257, 13.631076], [0.006224, 2.771707, 5.817734], [0.001665, 2.772257, 13.631076], [-0.000752, 2.775595, 21.369529], [1.33116, 1.580991, 23.333572], [1.345801, 1.566296, 31.106051], [1.337712, 1.573045, 38.869014], [3.961063, 1.323892, 23.430593], [3.977416, 1.344965, 31.112193], [3.969201, 1.338041, 38.888927], [4.13101, 1.406484, 0.02014], [1.586251, 4.214559, 23.337466], [1.567126, 4.197905, 31.107393], [1.573439, 4.204007, 38.871129], [4.221178, 3.956518, 23.433888], [4.198742, 3.976574, 31.113535], [4.203628, 3.96885, 38.891063], [4.133976, 4.133302, 0.021107], [0.046329, 0.000502, 25.441552], [0.004555, 0.000249, 33.163397], [0.022622, -0.001253, 40.956358], [2.709264, 2.771162, 25.370399], [2.766949, 2.77029, 33.103675], [2.741529, 2.768736, 40.889447], [1.411879, 1.361736, 27.28154], [1.411264, 1.362805, 34.989825], [1.402154, 1.373291, 42.812321], [4.175778, 1.409103, 27.224721], [4.180841, 1.410116, 34.982823], [4.167337, 1.40032, 42.763092], [1.362802, 4.128281, 27.280178], [1.363918, 4.132302, 34.988388], [1.374967, 4.138729, 42.811067], [4.131109, 4.174812, 27.223325], [4.133495, 4.179613, 34.981386], [4.140507, 4.165685, 42.761793], [5.455812, 5.541942, 21.350448], [5.518362, 5.54152, 29.064662], [5.540204, 5.542169, 36.807814], [5.504961, 5.54126, 44.639888], [2.798841, 2.771824, 29.128981], [2.77781, 2.772127, 36.867536], [2.819593, 2.771, 44.673805], [5.542228, -0.002222, 23.386767], [5.544271, -0.000565, 31.109793], [5.545089, -0.001325, 38.884261], [2.777958, 2.769862, 23.390384], [2.772271, 2.771435, 31.109793], [2.770097, 2.770732, 38.876284], [2.768966, 2.771016, -0.023885], [5.54765, -0.004113, 27.251557], [5.54438, -0.000791, 34.985605], [5.543552, -0.00179, 42.800436], [2.765206, 2.767768, 27.252796], [2.77238, 2.771209, 34.985605], [2.774962, 2.770237, 42.770616], [2.771305, -0.008631, 25.415326], [2.772377, -0.000872, 33.138696], [2.771069, 5.542302, 40.934084], [0.001197, 2.764594, 25.41576], [0.001102, 2.771427, 33.138919], [0.003737, 2.77039, 40.934111], [2.775431, 0.00584, 21.370506], [2.775762, -0.00326, 29.094769], [2.772382, -0.000711, 36.832515], [2.776256, -0.003238, 44.662215], [5.536404, 2.769102, 29.09484], [5.543657, 2.77099, 36.832292], [5.541462, 2.768309, 44.662045]]}}, "run_times": ["r²SCAN relaxation of a strained layer in the DFT code, 4 runs (20 atoms): 28 to 211 s each on 16 vCPUs (AMD EPYC, Intel Xeon).", "r²SCAN bands and permittivity of a strained layer in the DFT code, 2 runs (20 atoms): 68 to 210 s each on 16 vCPUs (AMD EPYC, Intel Xeon).", "r²SCAN, HSE06, dielectric-dependent hybrid and spin–orbit levels of a strained layer in the DFT code, 2 runs (20 atoms): 150 to 184 s each on 16 vCPUs (Intel Xeon).", "r²SCAN relaxation of the superlattice (120 atoms): 496 s on 16 vCPUs (AMD EPYC)."]}